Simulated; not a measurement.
{"series": "Loss of SiH3 from Mg(SiH3)Z as a radical, in the gas", "what_changes": "the ligand Z, which stays", "about": "These values are gathered from the members' own records, and the series may have further members that aren't given here. A pair of members is compared in the methods that have both. The methods disagree on it if two put it in opposite orders, each by more than any stated margin, and it's otherwise too close to tell if one is within that margin. Signs are counted likewise. A percentage is null where the mean size is within the margin. Agreement between methods doesn't show that they're right.", "quantities": [{"quantity": "the reaction's enthalpy at 298 K, in kJ/mol", "methods_and_checks": ["Single points, in Gaussian bases, on PBE0-D3(BJ) structures, with shared vibrational and spin–orbit terms. CCSD(T) is in a triple-zeta basis, with MP2's correction to quadruple zeta. A member may never have been made. The check that follows covers only the members that are marked as within it. On 36 measured main-group bond enthalpies (nearly all to H, halogens or alkyls, and none of them to Ga or In), ωB97M-V is off by a mean of 10 kJ/mol (3.1%), and passes the marks that were set beforehand."], "members": [{"member": "MgCp(SiH3) (Z = Cp)", "ωB97M-V": 268.3, "PBE0-D3(BJ)": 249.5, "r²SCAN-D4": 237.8, "ωB97M(2)": 249.5, "CCSD(T)": 257.3}, {"member": "Mg(SiH3)2 (Z = SiH3, silyl)", "ωB97M-V": 249.0, "PBE0-D3(BJ)": 234.3, "r²SCAN-D4": 224.7, "ωB97M(2)": 241.5, "CCSD(T)": 246.4}, {"member": "Mg(SiH3)Cl (Z = Cl)", "ωB97M-V": 256.3, "PBE0-D3(BJ)": 238.9, "r²SCAN-D4": 227.9, "ωB97M(2)": 238.6, "CCSD(T)": 248.4}], "agreement": {"margin": 4.0, "all methods": {"on_each_member's_sign": {"agree": 3, "disagree": 0}, "on_each_pair's_order": {"agree": 2, "disagree": 0, "too_close_to_tell": 1}}, "PBE0-D3(BJ) against ωB97M-V": {"on_each_member's_sign": {"agree": 3, "disagree": 0}, "on_each_pair's_order": {"agree": 3, "disagree": 0}, "mean_difference": -17.0, "mean_absolute_difference_as_percent_of_the_mean_size": 6.6, "mean_absolute_difference_in_changes_between_members_as_percent_of_their_mean_size": 21.2}, "r²SCAN-D4 against ωB97M-V": {"on_each_member's_sign": {"agree": 3, "disagree": 0}, "on_each_pair's_order": {"agree": 2, "disagree": 0, "too_close_to_tell": 1}, "mean_difference": -27.7, "mean_absolute_difference_as_percent_of_the_mean_size": 10.8, "mean_absolute_difference_in_changes_between_members_as_percent_of_their_mean_size": 32.1}, "ωB97M(2) against ωB97M-V": {"on_each_member's_sign": {"agree": 3, "disagree": 0}, "on_each_pair's_order": {"agree": 2, "disagree": 0, "too_close_to_tell": 1}, "mean_difference": -14.7, "mean_absolute_difference_as_percent_of_the_mean_size": 5.7, "mean_absolute_difference_in_changes_between_members_as_percent_of_their_mean_size": 58.5}, "CCSD(T) against ωB97M-V": {"on_each_member's_sign": {"agree": 3, "disagree": 0}, "on_each_pair's_order": {"agree": 2, "disagree": 0, "too_close_to_tell": 1}, "mean_difference": -7.17, "mean_absolute_difference_as_percent_of_the_mean_size": 2.8, "mean_absolute_difference_in_changes_between_members_as_percent_of_their_mean_size": 43.5}}}, {"quantity": "the length of the bond that breaks, in Å", "methods_and_checks": ["Relaxed in PBE0-D3(BJ), in the DFT code. On 33 measured gas-phase bond lengths, PBE0-D3(BJ) is off by a mean of 0.009 Å (0.5%), and passes the marks that were set beforehand."], "members": [{"member": "MgCp(SiH3) (Z = Cp)", "PBE0-D3(BJ)": 2.556}, {"member": "Mg(SiH3)2 (Z = SiH3, silyl)", "PBE0-D3(BJ)": 2.58}, {"member": "Mg(SiH3)Cl (Z = Cl)", "PBE0-D3(BJ)": 2.554}]}]}